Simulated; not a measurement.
{"film": "amorphous Ga₂O₃", "defect": "one H in an oxygen vacancy", "series": "Single H atoms in oxygen vacancies in amorphous Ga₂O₃, from site to site", "method": "Plane-wave PAW DFT in our DFT code, at the one k-point (¼, ¼, ¼) and at the film's own fixed lattice. r²SCAN found the structures, with the middle of a smooth cutoff at 330 eV in the searches and then at 540 eV. HSE06, DD-PBE0 and HISS are single points at those structures, at 510 eV. DD-PBE0 has 1/ε∞ = 0.307 of exact exchange, by the film's calculated ε∞, and HISS is a double range-separated hybrid. An even number of electrons was relaxed without spin, and then tested for a lower magnetic state in r²SCAN, but in the hybrids only at saddles with a narrow gap. \"HSE06, relaxed\" is no single point, but has each structure converged again in HSE06. At each charge DFT relaxed starting structures about the site, and for a full shell that stayed there a learned potential proposed more. The lowest form at the site was taken, which needn't be the lowest in the cell. Where hops were searched, it then settled, step by step, into any lower minimum that it reaches with its electrons kept, either over less than 0.2 eV or, if that minimum is no hop away, by a way no higher than its lowest hop. Values are for the settled form unless they say otherwise. Only forms with the H on metal were searched, and a hydroxyl beside trapped electrons may lie lower. Further electrons count as the defect's if a metal within 4.2 Å of the H has a good share of them, so their trap may be a new bond beside it. Some starts at −1 moved metals or an O by 1 to 3 Å to make room for one, and how fast such a form arises is unknown. The learned potential followed up only the first round of those starts, and only where that gave a new or lower form. A formation energy has the Fermi level at the conduction edge, counts O from ½O₂ and H from ½H₂ at rest, and has Kumagai and Oba's correction for a charge's images. A level (q/q′) is the Fermi level at which those charges tie. Levels are counted from the same method's conduction edge in the perfect cell, with its atoms at rest, so a negative one is in the gap and a positive one in the band. That edge is at Γ, from a 2×2×2 mesh. Electrons that spread over more than a quarter of the atoms are the band's, and give no value. Atoms' shares and charges, lengths and harmonic wavenumbers are r²SCAN's. A free energy adds the ideal gas and three modes for each atom that comes or goes, and no other change in the film's vibrations or edges. To see whether the glass itself had relaxed, each full shell's form was undone, with any missing O put back in the best of up to 25 holes. A form one hop away wasn't, and may include such a gain. It's the end of one of the lowest few hops, and others may end lower. In, Ga and Zn count as bonded to O within 2.65, 2.35 and 2.5 Å, and to H within 2.45, 2.2 and 2.25. A bond to O is broken or made if it passes that by 0.15 Å on both sides. Coordinates are in Å from the O, the vacant site, the H or the middle of two H.", "film's_making": "The film is modelled by 8 cubic, periodic and stoichiometric cells of 180 atoms, with no surface and no hydrogen of their own. A learned potential cooled each from a melt, at 10 K/ps from 1,900 to 700 K, at no pressure. r²SCAN relaxed the cells to zero pressure, though a cube keeps a shear stress of about 1 GPa, and aged them: it put a vacancy (neutral, and +2) or a proton at each O, or a hydride beside each metal atom, relaxed, undid that and relaxed again, and kept any form that was over 0.04 eV lower with no O–O or metal–metal bond. A wider search can still find lower ones. A sputtered or ALD film isn't made so, and its structure may differ.", "known_errors": "At 34 sites r²SCAN's search was repeated with twice the effort and another seed. Of their 60 forms, 49 kept their energy within 0.05 eV. Seven came out lower, by up to 0.4 eV (about 30% of r²SCAN's gap), and four higher, by up to 0.75. Forms in five compositions were relaxed again in cells eight times as large, in r²SCAN at the lower cutoff and with no new search. Some bare vacancies then gave their electrons to the band, and fell by 0.4 to 1.5 eV (30% of r²SCAN's gap or more), so the small cell can hold forms that a film wouldn't. They were all three neutral ones whose filled level lay within 0.3 eV of the conduction edge, three of 13 from there to 0.7, and seven of nine at +1 within 0.6, but none of 13 deeper forms. With electrons kept at the defect, 39 levels moved by 0.05 eV (root mean square; 4% of that gap), and 81 formation energies by 0.06, but 20 others, in which more than five atoms move over 0.5 Å, by 0.18 (15%). At the same structures, 16 r²SCAN levels differed in VASP by 0.04 eV, and 40 formation energies by 0.07 (root mean squares; 3 and 5% of the gap). From each method's conduction edge, 29 levels lay on average 0.57 eV higher in r²SCAN than in the RPA with G₀W₀'s edge, and 0.40 higher in HSE06 (19 and 14% of G₀W₀'s gap). DD-PBE0's and HISS's differed from the RPA's by 2 and 5% of it (root mean squares), though their gaps are 17% wider. Those tests were made before starts that rearrange the film were added at −1. With about twice the starts, that form's energy then stayed within 0.05 eV at 11 of 16 sites, fell at two, by up to 0.7 eV (about half of r²SCAN's gap), and rose at three, by up to 0.5. In cells eight times as large, 20 forms with two electrons trapped beside one H were relaxed again too. Five of the nine whose filled level lay over r²SCAN's conduction edge or within 0.3 eV of it gave them to the band, but none of 11 deeper ones. With their electrons kept, their levels moved by 0.05 eV (root mean square; 3% of r²SCAN's gap). ", "lab_check": "We found no measured thermodynamic level or formation energy of this defect in an amorphous film, so those and their trends with composition are unchecked. In crystalline ZnO, r²SCAN makes H on an O site a shallow donor, as is observed. Five of hydrogen's harmonic wavenumbers in crystalline ZnO and In₂O₃ were 5.3% from measured ones in r²SCAN (root mean square, with the stretches' anharmonicity taken out), which just misses our bar of 5%. This defect's two were 8% low and 5% high. HSE06's gap of amorphous InGaZnO₄ is 21% under measured ones, and DD-PBE0's and HISS's are 8 to 9% over.", "cell": {"atoms": "Ga72 O108", "side_Å": 12.87, "film's_density_g/cm³": 5.26}, "site": "cell 5, site 165 (Ga3), an O that was chosen at random, apart from its cell's others", "that_O_in_the_perfect_film": {"its_metals_(and_how_many_O_each_has)": "Ga at 1.88 Å (5 O), Ga at 1.88 Å (5 O), Ga at 1.93 Å (5 O)", "Bader_charge_e": -1.31, "electron's_potential_energy_over_the_mean_at_O_eV": 0.59, "atoms_within_3.5_Å_xyz": "O 0.00 0.00 0.00; Ga 0.58 -0.94 1.52; Ga -1.87 0.07 -0.09; Ga 0.87 -0.39 -1.68; O -1.92 -1.66 0.65; O 2.50 0.23 -0.96; O -0.16 -2.03 -1.77; O -0.49 0.39 2.63; O -1.94 1.85 -0.75; O 0.89 -2.65 0.58; O 0.10 1.03 -2.70; O 2.38 -0.49 1.67; Ga -0.86 -3.00 -0.24; Ga -0.60 2.58 -1.82; O -2.74 -0.39 -1.70; Ga 3.07 1.01 0.68; O -3.06 0.89 1.18"}, "cell's_gap_eV": {"r²SCAN": 2.28, "HSE06": 3.43, "DD-PBE0": 4.73, "HISS": 4.48, "HSE06, relaxed": 3.5}, "calculated_static_permittivity_in_the_correction": 11.1, "charges": [{"charge": "+1", "starting_structures": "24", "hydrogen_is": "H on metal", "hydrogen": [{"nearest_O_Å": 2.485, "its_metals": "Ga at 1.65 Å (4 O), Ga at 2.10 Å (4 O)", "Bader_charge_e": -0.48}], "from_the_chosen_site_Å": 0.26, "film's_change": {"furthest_move": "O by 0.79 Å", "move_over_0.5_Å": "1 O"}, "atoms_within_3.5_Å_xyz": "H 0.00 0.00 0.00; Ga 0.43 -0.79 1.38; Ga 0.77 -0.25 -1.94; Ga -2.21 0.28 -0.16; O -1.99 -1.37 0.55; O -1.57 1.99 -0.29; O 2.26 0.44 -1.10; O -0.32 -1.77 -1.81; O -0.69 0.60 2.46; O 0.67 -2.54 0.50; O 2.24 -0.36 1.49; O -0.06 1.22 -2.76; Ga -1.05 -2.84 -0.34; Ga 2.91 1.19 0.56; Ga -0.70 2.71 -1.74; O -2.89 -0.08 -1.84", "H's_wavenumbers_cm⁻¹": [1506, 944, 860], "formation_energy_eV": {"r²SCAN": 3.86, "HSE06": 3.9, "DD-PBE0": 4.47, "HISS": 4.47, "HSE06, relaxed": 3.94}, "of_which_the_images'_correction_in_r²SCAN_eV": 0.11, "to_add_for_a_free_energy_eV": {"for its O, against 0.2 bar of O₂": {"100 °C": -0.41}, "for its H, against 0.05 bar of H₂": {"100 °C": 0.32}, "note": "Those two gases can't be in equilibrium together. In H₂, water sets a far lower potential for O, which wasn't calculated."}}, {"charge": "0", "starting_structures": "11, of which 8 gave electrons to the conduction band and 1 trapped their charge elsewhere in the film", "hydrogen_is": "H on metal", "hydrogen": [{"nearest_O_Å": 2.469, "its_metals": "Ga at 1.66 Å (4 O), Ga at 2.15 Å (4 O)", "Bader_charge_e": -0.48}], "trapped_electrons": {"of_the_highest_filled_level": "Ga with 3 O has 41% (and gains 0.56 e)"}, "from_the_chosen_site_Å": 0.35, "film's_change": {"furthest_move": "Ga by 1.13 Å", "move_over_0.5_Å": "1 Ga and 4 O", "bonds_broken": "2 Ga–O", "bonds_made": "1 Ga–O"}, "trapped_electrons'_Kohn–Sham_level_eV": {"r²SCAN": -0.67, "HSE06": -1.29, "DD-PBE0": -2.43, "HISS": -1.97, "HSE06, relaxed": -1.3}, "formation_energy_eV": {"r²SCAN": 5.44, "HSE06": 5.3, "DD-PBE0": 5.36, "HISS": 5.57, "HSE06, relaxed": 5.3}}, {"charge": "−1", "starting_structures": "64, of which 24 gave electrons to the conduction band, 5 trapped their charge elsewhere in the film and 4 went to another place or bonding", "hydrogen_is": "H on metal", "hydrogen": [{"nearest_O_Å": 2.444, "its_metals": "Ga at 1.67 Å (4 O), Ga at 1.89 Å (4 O)", "Bader_charge_e": -0.49}], "trapped_electrons": {"of_the_highest_filled_level": "Ga with 4 O has 20% (and gains 0.58 e), Ga with 4 O has 18% (and gains 0.54 e)", "closest_of_those_metals": "Ga–Ga at 2.42 Å, against 3.82 in the perfect film"}, "from_the_chosen_site_Å": 0.43, "film's_change": {"furthest_move": "Ga by 1.17 Å", "move_over_0.5_Å": "1 Ga and 2 O", "bonds_broken": "2 Ga–O", "bonds_made": "1 Ga–O"}, "atoms_within_3.5_Å_xyz": "H 0.00 0.00 0.00; Ga 0.35 -0.70 1.48; Ga 0.63 -0.11 -1.78; O -0.44 -1.66 -1.74; O 2.17 0.61 -1.04; O -1.55 1.92 -0.32; Ga -2.46 0.38 -0.15; O -2.19 -1.29 0.55; O 0.51 -2.47 0.67; O 2.16 -0.28 1.52; O -0.66 0.48 2.53; Ga -1.18 -2.75 -0.31; O -0.14 1.33 -2.73; Ga 2.78 1.34 0.63; Ga -0.81 2.81 -1.72", "H's_wavenumbers_cm⁻¹": [1513, 995, 886], "trapped_electrons'_Kohn–Sham_level_eV": {"r²SCAN": -0.32, "HSE06": -0.95, "DD-PBE0": -2.05, "HISS": -1.52, "HSE06, relaxed": -1.17}, "formation_energy_eV": {"r²SCAN": 5.35, "HSE06": 4.97, "DD-PBE0": 4.58, "HISS": 5.04, "HSE06, relaxed": 4.93}, "of_which_the_images'_correction_in_r²SCAN_eV": 0.07, "to_add_for_a_free_energy_eV": {"for its O, against 0.2 bar of O₂": {"100 °C": -0.41}, "for its H, against 0.05 bar of H₂": {"100 °C": 0.33}, "note": "Those two gases can't be in equilibrium together. In H₂, water sets a far lower potential for O, which wasn't calculated."}}], "level_(+1/−1)_from_the_conduction_edge_eV": {"r²SCAN": 0.75, "HSE06": 0.54, "DD-PBE0": 0.06, "HISS": 0.28, "HSE06, relaxed": 0.49}, "stable_charge_at_the_conduction_edge,_before_any_hop": {"r²SCAN": "+1", "HSE06": "+1", "DD-PBE0": "+1", "HISS": "+1", "HSE06, relaxed": "+1"}, "those_methods_agree_on_it": true, "formation_energy_of_this_site's_vacancy_with_no_H,_before_any_settling_elsewhere,_by_charge_eV": {"+2": {"r²SCAN": 4.75, "HSE06": 5.03, "DD-PBE0": 6.18, "HISS": 6.13, "HSE06, relaxed": 5.1}, "0": {"r²SCAN": 4.56, "HSE06": 4.35, "DD-PBE0": 4.47, "HISS": 4.74, "HSE06, relaxed": 4.35}}, "energy_of_filling_it_from_H₂,_for_each_H,_with_electrons_at_the_conduction_edge_eV": {"from charge 0 to +1": {"r²SCAN": -0.71, "HSE06": -0.45, "DD-PBE0": 0.0, "HISS": -0.27, "HSE06, relaxed": -0.41}, "from charge +2 to +1": {"r²SCAN": -0.9, "HSE06": -1.13, "DD-PBE0": -1.72, "HISS": -1.66, "HSE06, relaxed": -1.16}}, "repeats": [{"method": "Exact exchange with RPA correlation in our DFT code, on r²SCAN's orbitals, with a screening cutoff of 200 eV and at the same k-point and structures. The program warns of so coarse a mesh, but in one InGaZnO₄ cell a 2×2×2 one moved a level and two barriers by under 0.01 eV (about 1% of a barrier). The gap and the edge are G₀W₀'s, on r²SCAN, with a 2×2×2 mesh and a screening cutoff of 100 eV, and the images' correction is r²SCAN's.", "cell's_gap_eV": 4.18, "level_(+1/−1)_from_the_conduction_edge_eV": 0.08}], "note_on_the_runs": "A run of rough relaxations has up to four, with the time of all and the steps of the longest.", "run_times": ["rough r²SCAN relaxations of a search, in our DFT code, 14 runs (180 atoms): 56 to 470 s each on 8 vCPUs (AMD EPYC, Intel Xeon).", "relaxations with a learned potential, and not DFT, 2 runs (180 atoms): 7 to 10 s each on one shared H100.", "rough r²SCAN relaxations of a search, in our DFT code, 25 runs (180 atoms): 121 to 2,837 s each on 4 vCPUs (AMD EPYC, Intel Xeon).", "r²SCAN relaxation and single point, in our DFT code, 3 runs (180 atoms): 247 to 1,010 s each on 8 vCPUs (AMD EPYC, Intel Xeon).", "single points in HSE06, DD-PBE0, HISS, with the search for lower states, in our DFT code, 2 runs (180 atoms): 40 to 44 s each on one H200.", "HSE06 relaxation and single point, in our DFT code, 2 runs (180 atoms): 26 to 28 s each on one H200.", "r²SCAN force constants by finite differences, in our DFT code, 3 runs (180 atoms): 226 to 441 s each on 8 vCPUs (AMD EPYC, Intel Xeon).", "single points in HSE06, DD-PBE0, HISS, with the search for lower states, in our DFT code, 2 runs (180 atoms): 65 to 91 s each on one H100.", "HSE06 relaxation and single point, in our DFT code, 2 runs (180 atoms): 36 to 52 s each on one H100.", "the molecule O₂ in each method, in our DFT code (2 atoms): 46 s on one H200.", "the molecule H₂ in each method, in our DFT code (2 atoms): 47 s on one H200.", "single point with r²SCAN, then GW, in our DFT code (180 atoms): 33 s on one H200.", "single point with r²SCAN, then the RPA, in our DFT code (180 atoms): 85 s on one H200.", "single point with r²SCAN, then the RPA, in our DFT code (180 atoms): 97 s on one H100.", "r²SCAN relaxation and single point, in our DFT code (180 atoms): 20 s on one H200.", "single points in r²SCAN, HSE06, DD-PBE0, HISS, with the search for lower states, in our DFT code (180 atoms): 137 s on one H200.", "single points in HSE06, with the search for lower states, in our DFT code (180 atoms): 42 s on one H200."]}